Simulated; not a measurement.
{"formula": "WO3", "space_group": "Pbcn", "property": "core-level shift in X-ray photoemission", "of": {"line": "W 4f", "reference": "tungsten, in space group 229"}, "method": {"name": "r²SCAN without spin–orbit coupling, with a core electron taken out of one atom in a supercell of 64 atoms, and the valence electrons relaxed (ΔSCF). Our own script subtracts the reference crystal's result", "program": "VASP 6.6.1, with our DFT code and pydefect 0.10.1 for a charged supercell's images", "known_error": "In our tests on 16 lines of oxides with a gap, 11 shifts were 0.4 to 1.5 eV above the measured ones, by 1.1 on average, and the others, which were Ti's and those of the narrow-gap Bi₂O₂Se, were up to 0.8 below them."}, "notes": ["The hole leaves the supercell charged. The screening part includes a correction of +0.41 eV for its periodic images, with the electrons' permittivity of 4.6 to 6.1 that our DFT code gives in r²SCAN.", "Counted from the valence band's top, as the known error's measurements of such crystals are too, a shift tells as much of that top as of the atom's charge. Counted from the Fermi level, as most spectra are, the line would lie higher by up to that top's real distance from the conduction band. The top is r²SCAN's, whose error differs between kinds of state, so a small shift between two crystals with unlike tops may be the functional's.", "A positive shift is a higher binding energy than the reference's. The initial-state part is from the level's depth in the ground state, and the screening part is positive where the hole is screened less well than in the reference. Satellites, vibrations and surfaces are left out.", "The level's depth is from the crystal's own cell, and the screening part from two runs of the supercell with the same settings, with the hole and without. There the hole's atom is a species of its own, and the others may have softer PAW files.", "The reference was calculated at its measured structure.", "The remaining notes are on the crystal's structure and ground state.", "A measured crystal that otherwise matches it is reported with a distortion to a lower symmetry, which the calculated one lacks.", "The gap in r²SCAN is typically 20 to 30% too narrow, by our tests."], "values": {"binding_energy_from_the_valence_band_top_eV": 33.06, "binding_energy_shift_eV": 1.66, "initial_state_part_eV": 0.2, "screening_part_eV": 1.46, "counted_from": "the valence band's top", "reference_counted_from": "the Fermi level"}, "structure": {"cell": {"a": 7.338, "b": 7.769, "c": 7.58}, "sites": [["W", "8d", 0.2482, 0.2181, 0.0279], ["O", "8d", 0.0004, 0.2206, 0.9655], ["O", "8d", 0.2144, 0.2424, 0.2594], ["O", "8d", 0.2181, 0.4948, 0.0122]], "relaxed_in": "r²SCAN", "starting_structure": "a calculated one from the Materials Project"}, "ground_state": {"method": "r²SCAN", "program": "our DFT code", "energy_above_hull_meV_per_atom": 0, "magnetic_order": "none"}, "run_times": {"this_property": ["Our DFT code, r²SCAN DFPT permittivity and Born charges with their ground state (32 atoms, 54 k-points, further k-points of its own for the field's response): 1.9 min on 16 vCPUs (AMD EPYC).", "pydefect, image-charge correction: 2 s on 4 vCPUs (Intel Xeon).", "Its runs, timed or not, include those on its reference."]}}